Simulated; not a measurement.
{"fragment": "SiH3SiH2", "formula": "Si2H5", "face": "C54-TiSi₂(131)", "about": "Part of a network of reactions for the thermal atomic layer deposition of TiSi2 on itself. The slab was cut from the crystal at rev-vdW-DF2's lattice (a = 4.805, b = 8.267, c = 8.541 Å), and is 7.5 Å thick, with its lowest 50% of atoms held and Si and Ti outermost. In rev-vdW-DF2 its surface energy is 10% above that of the lowest face that was tried, (111), at chemical potentials midway between those of the film's equilibria with its two neighbouring solids. In rev-vdW-DF2's tests of this slab with Cl, CO and an adatom, a finer k-mesh than the energies' moved an energy of adsorption by up to 0.01 eV (0.8%), a wider cell (where the site was the same) by 0.008 eV (0.5%), and more held layers by 0.01 eV (0.7%), where the percentages are of those energies' mean size. By rev-vdW-DF2's static energies this ending would take up more Si even at the film's Si-poor limit, so a lone fragment here binds to a face that would probably be partly covered. The film is taken to be this form of the crystal, though it may grow in another, or be amorphous.", "method": "Plane-wave PAW DFT. rev-vdW-DF2 made the structures and vibrations, from starts that learned potentials proposed, and r²SCAN+rVV10, optB88-vdW and RPBE are single points on those structures. optB88-vdW is close kin to rev-vdW-DF2, so their agreement shows little, and RPBE has no dispersion, so it binds large fragments too weakly. A star marks what is adsorbed. Each fragment is alone in its cell on a clean face, where a film that grows is crowded and rough. Energies are electronic, with no zero-point energy unless they say so. The slab is Ti24Si48, with its lowest 36 atoms held, in a cell of 1.11 nm² by 25 Å, with a dipole correction. Its k-mesh is 2×2 shifted for structures and 3×3 shifted for energies, which are extrapolated from a Gaussian smearing of 0.2 eV. Each energy had a search for lower electronic states. rev-vdW-DF2's also tested for a magnet, and the other methods have spin only where it found one. Free molecules and solids were relaxed in rev-vdW-DF2 too, in cells and meshes of their own, and each method has one cutoff for them and the slab. Atoms count as bonded within 1.22 times the sum of their covalent radii plus 0.1 Å, and hollows of different stacking aren't told apart. Wavenumbers are with the slab held still, so by the reduced mass the stretch of a bond to one of its atoms is too low, by up to about half where that atom is much the lighter.", "search": "The learned potential PET-MAD relaxed 40 starts, which were made by docking it at random sites. It then tried 16 changes to the lowest. Another learned potential relaxed 96 more starts. DFT relaxed 4 of the proposed structures.", "known_errors": ["Against 9 binding energies of H, O and small molecules on Ru, Rh and Ir, derived from measurements, the mean absolute error was 0.33 eV (29% of the mean size) in rev-vdW-DF2, 0.49 (43%) in r²SCAN+rVV10, 0.33 (29%) in optB88-vdW and 0.29 (25%) in RPBE. In rev-vdW-DF2, all of them were too strong. RPBE's error is mostly that of NH₃ and two alkanes, which it binds too weakly or not at all. In rev-vdW-DF2, 7 differences between them of over 0.2 eV (0.61 on average) were 25% off, and 100% had the right sign. So rev-vdW-DF2 missed our pass mark (0.2 eV and 25%, with differences under 50% off and 85% right in sign). Trends between faces are barely tested. No measured case had a halogen, a precursor or a large ligand, or was on Mo or a compound.", "A random 75 early fragments were searched again, about three times as hard and from another seed. In rev-vdW-DF2 that found a state over 0.1 eV lower (3% of a mean formation energy) in 6 of them, by at most 0.8 eV. The larger ones among them had had about 50 to 65 starts on PET-MAD, where later ones have 112."], "first_starts_that_became_something_else_on_PET-MAD": {"SiH2SiH2* + H*": 4, "SiH3* + SiH2*": 3}, "in_rev-vdW-DF2": {"bonded": "Si to 3 Si and 2 Ti; H to 1 Ti (×3); Si to 2 Ti", "bonds_to_the_slab_Å": {"Si1–Si(s)": [2.51, 2.52, 2.55], "Si1–Ti(s)": [2.72, 2.84], "H2–Ti(s)": [1.88], "Si4–Ti(s)": [2.51, 2.52], "H5–Ti(s)": [2.0], "H7–Ti(s)": [1.92]}, "own_bonds_Å": {"Si1–H2": 1.68, "Si1–H3": 1.5, "Si1–Si4": 2.82, "Si4–H5": 1.61, "Si4–H6": 1.5, "Si4–H7": 1.65}, "bader_charge_e": -0.81, "bader_charges_e": {"Si1": 0.89, "H2": -0.6, "H3": -0.61, "Si4": 1.38, "H5": -0.64, "H6": -0.62, "H7": -0.59}, "work_function_eV": {"clean": 4.38, "with_it": 4.53}, "d_band_centre_of_the_bonded_atoms_when_clean_eV": 1.04, "largest_move_of_a_slab_atom_Å": 0.27, "wavenumbers_cm-1": "129 204 209 220 260 277 397 426 483 528 629 652 682 1066 1163 1206 1323 1355 1527 2061 2124", "poses_and_their_eV_above_it_on_the_structures_mesh": [["Si to 3 Si and 2 Ti; H to 1 Ti (×3); Si to 2 Ti", 0.0], ["Si to 3 Si and 2 Ti; H to 1 Ti (×2); Si to 1 Ti", 0.25], ["Si to 2 Si and 1 Ti; H to 1 Ti (×3); Si to 1 Si and 2 Ti", 0.35]], "structure_Å": "Si1 0.00 0.00 1.21; H2 -0.42 -1.57 1.62; H3 -0.36 0.50 2.58; Si4 2.61 -0.97 1.64; H5 3.12 0.55 1.84; H6 2.31 -1.38 3.05; H7 3.93 -1.90 1.33; Si(s) 0.99 -1.03 -0.87; Si(s) -1.83 0.25 -0.56; Si(s) -0.10 2.16 -0.07; Ti(s) -1.12 -2.15 -0.03; Ti(s) 2.40 0.93 0.01; Ti(s) 3.43 -1.94 -0.53"}, "run_times": ["a search for a fragment's poses with the learned potential PET-MAD (79 atoms): 199 s on 16 vCPUs (AMD EPYC).", "relaxations with a learned potential, and not DFT (79 atoms): 16 s on one shared H100.", "rev-vdW-DF2 relaxation of a slab, 5 runs (72 to 79 atoms): 31 to 271 s each on 16 vCPUs (AMD EPYC, Intel Xeon).", "rev-vdW-DF2 single point on a slab, with a search for lower electronic states, 3 runs (72 to 79 atoms): 14 to 575 s each on 16 vCPUs (AMD EPYC, Intel Xeon).", "r²SCAN+rVV10 single point on a slab, with a search for lower electronic states, 2 runs (72 to 79 atoms): 104 to 292 s each on 16 vCPUs (AMD EPYC, Intel Xeon).", "optB88-vdW single point on a slab, with a search for lower electronic states, 2 runs (72 to 79 atoms): 31 to 65 s each on 16 vCPUs (AMD EPYC, Intel Xeon).", "RPBE single point on a slab, with a search for lower electronic states, 2 runs (72 to 79 atoms): 40 to 67 s each on 16 vCPUs (Intel Xeon).", "rev-vdW-DF2 force constants of an adsorbate by finite differences in the DFT code, 2 runs (79 atoms): 192 to 335 s each on 16 vCPUs (AMD EPYC, Intel Xeon)."]}